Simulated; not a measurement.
{"formula": "TaV2O6", "space_group": "Amm2", "property": "band gap", "method": {"name": "HSE06, without phonons or spin–orbit coupling, but for the values that name the coupling", "program": "dft", "known_error": "In our tests on seven magnetic oxides of Ti or V, HSE06's gap was 0.9 to 2.2 eV wider than the measured one."}, "notes": ["The least direct gap is taken within one spin.", "HSE06's band edges were sought on its k-mesh, at points where the ground state's bands lie at or near their edges, and where its own levels pointed to a narrower gap. So a place that symmetry doesn't fix is usually taken from those bands, and is only rough.", "HSE06 can hold up moments and open a false gap in a compound that is really a metal, as many with one d electron or a mixed valence are.", "That is with the moments along c, and is only an estimate, since a magnet's band edges may be other states in the two methods.", "Coordinates of k are in the reciprocal axes of the conventional cell.", "The remaining notes are on the crystal's structure and ground state.", "r²SCAN+U can choose the wrong magnetic order, or give one to a crystal that really has none.", "With a U, an order of the d orbitals can distort a crystal far more than it really does."], "values": {"band_gap_eV": 1.39, "gap_type": "indirect", "valence_top_at": "Γ", "conduction_bottom_at": "near k = (0, 0, 0.51)", "least_direct_gap_eV": 1.51, "least_direct_gap_at": "near k = (0, 0.4, 0)", "band_gap_with_spin_orbit_eV": 1.39, "sizes_of_the_largest_moments_within_atomic_spheres_μB": {"V": 1.47}}, "structure": {"cell": {"a": 9.049, "b": 6.5, "c": 6.526}, "sites": [["Ta", "2a", 0, 0, 0], ["Ta", "2b", 0.5, 0, 0.4671], ["V", "4c", 0.1658, 0, 0.4961], ["V", "4c", 0.3328, 0, 0.9718], ["O", "2a", 0, 0, 0.2915], ["O", "2a", 0, 0, 0.684], ["O", "4c", 0.3346, 0, 0.2878], ["O", "4c", 0.3391, 0, 0.697], ["O", "4e", 0.5, 0.195, 0.9948], ["O", "8f", 0.1686, 0.1967, 0.9867]], "relaxed_in": "r²SCAN+U (U = 1 eV on V)", "starting_structure": "a calculated one from the Alexandria database"}, "ground_state": {"method": "r²SCAN+U", "program": "dft", "energy_above_hull_meV_per_atom": 5, "band_gap_eV": 0.38, "band_gap_with_spin_orbit_eV": 0.38, "magnetic_order": "ferromagnetic"}, "notes_on_the_results": {"notes": ["Both edges belong to the majority spin.", "Spin–orbit coupling doesn't change the gap in r²SCAN+U on this structure, and so is taken not to change HSE06's.", "The remaining notes are on the crystal's structure and ground state.", "The crystal's relaxation began in space group P4_2/mnm with 18 atoms in the primitive cell, and didn't keep that symmetry."]}, "run_times": {"this_property": ["HSE06 single point with band energies (18 atoms, 75 k-points, bands at 4 k-points, spin-polarised): 1.7 min on 16 vCPUs (AMD EPYC)."]}}